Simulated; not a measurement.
{"formula": "MnAl2Br2Cl6", "space_group": "C2/m", "property": "relaxed structure and formation energy", "method": {"name": "r²SCAN+U+rVV10 (U = 1.7 eV on Mn)", "program": "dft", "known_error": "On oxides and halides with a U in our tests, it missed measured formation enthalpies by 0.03 eV per atom and volumes by 2% on average. Its competing phases and elements may have used any of our builds. Put on one zero, their energies agreed within 0.13 meV per atom in nine of ten, but about one magnetic run in fifty ended in another state."}, "notes": ["The hull is built from a list of measured and predicted phases of these elements, in the same method. Most of those were relaxed by a learned potential and then loosely by DFT, which in a few left the potential's cell as it was.", "The energies of the metals with a U, and of O₂, F₂ and Cl₂, each have a shift that is fitted to measured formation enthalpies.", "A label such as Cl1 counts that element's sites, in the structure's order.", "Our list of phases has no other structure of this formula, so none was compared.", "Its gap is called direct or indirect in the zone of the magnetic cell, which is twice as large as the crystal's primitive cell and folds its bands.", "In our tests on five chlorides and bromides, the gap in r²SCAN with a U was up to 1.5 eV too narrow.", "r²SCAN+U+rVV10 can choose the wrong magnetic order, or give one to a crystal that really has none."], "caution": "Some of these results are doubtful; see the notes after them.", "structure": {"cell": {"a": 12.827, "b": 7.712, "c": 6.151, "beta": 93.64}, "sites": [["Mn", "2a", 0, 0, 0], ["Al", "4i", 0.1782, 0, 0.6394], ["Br", "4i", 0.1784, 0, 0.2626], ["Cl", "4i", 0.3352, 0, 0.7578], ["Cl", "8j", 0.0876, 0.2161, 0.7572]], "relaxed_in": "r²SCAN+U+rVV10 (U = 1.7 eV on Mn)", "before_relaxation": {"source": "a calculated one from the Open Quantum Materials Database", "space_group": "C2/m", "cell": {"a": 11.861, "b": 9.516, "c": 6.244, "beta": 93.11}, "sites": [["Mn", "2a", 0, 0, 0], ["Al", "4i", 0.1983, 0, 0.6515], ["Br", "4i", 0.1899, 0, 0.2774], ["Cl", "4i", 0.3694, 0, 0.7581], ["Cl", "8j", 0.1013, 0.176, 0.7761]]}}, "values": {"formation_energy_eV_per_atom": -1.584, "energy_above_hull_meV_per_atom": 48, "band_gap_eV": 4.48, "gap_is_direct": false, "least_direct_gap_eV": 4.52, "density_g_per_cm3": 2.63, "volume_Å3_per_atom": 27.6, "magnetic_order": "antiferromagnetic", "kind_of_order_is_decided_in_this_method": true, "net_moment_μB_per_formula_unit": 0.0, "dimensions_of_bonding": 1, "is_polar": false, "nearest_neighbours_Å": {"Al–Cl": 2.1, "Al–Br": 2.32, "Mn–Cl": 2.55}, "neighbours": {"Mn": "4 Cl at 2.55 Å and 2 Br at 2.72 Å [MnCl₄Br₂ octahedron, angles 82 to 98°]", "Al": "3 Cl (1 at 2.10 and 2 at 2.18 Å) and 1 Br at 2.32 Å [AlCl₃Br tetrahedron, angles 100 to 114°]", "Br": "1 Al at 2.32 Å and 1 Mn at 2.72 Å (Al–Br–Mn 123°)", "Cl1": "1 Al at 2.10 Å", "Cl2": "1 Al at 2.18 Å and 1 Mn at 2.55 Å (Al–Cl–Mn 88°)"}, "shortest_distances_of_other_pairs_Å": {"Mn–Al": 3.28}, "lowest_mixture_of_other_formulas": [{"formula": "AlCl3", "space_group": "C2/m", "share_of_atoms": 0.727, "formation_energy_eV_per_atom": -1.772, "structure_is_from": "the Materials Project"}, {"formula": "MnBr2", "space_group": "P-3m1", "share_of_atoms": 0.273, "formation_energy_eV_per_atom": -1.259, "structure_is_from": "the Materials Project"}], "energy_above_that_mixture_meV_per_atom": 48}, "notes_on_the_results": {"notes": ["DFT reaches this structure both by itself and after a learned potential has taken the relaxation's first steps. No distortion of lower symmetry was looked for, except any that an order of spins or orbitals brings, so the crystal may be unstable against one.", "The lowest orders that were compared lie within 1 meV per magnetic atom of each other, so in this method the crystal would order only below about 10 K, if at all, unless other pairs of spins couple more strongly.", "The crystal's relaxation moved far from the starting structure.", "Through its 2 Br and 4 Cl, Mn shares edges with 2 Al, and corners with 2 Al. Through its 1 Br and 3 Cl, Al shares an edge with 1 Mn, and a corner with 1 Mn.", "The strongest bonds, judged by their lengths, form chains, and the shortest contact between those is Br–Cl at 3.72 Å.", "The formation energy is relative to Mn's fitted energy, fcc Al, solid Br₂ and Cl₂'s fitted energy.", "Occupations of the d shells' natural orbitals, out of 1 for each spin, with U = 1.7 eV on Mn: Mn, majority 1.00 × 5 and minority 0.10, 0.09, 0.02 × 3."]}, "run_times": {"relaxation_and_ground_state": ["The learned potential PET-OMat, first guess at the structure, which DFT may not use (11 atoms): 17 s on 4 vCPUs (AMD EPYC).", "r²SCAN+U+rVV10 single point, 6 runs (11 atoms, spin-polarised): from 12 s (30 k-points, light settings) to 24 s (30 k-points) on 4 vCPUs (Intel Xeon), summing to 1.8 min.", "r²SCAN+U+rVV10 single point, 11 runs (spin-polarised, light settings): from 7 s (22 atoms, 15 k-points) to 23 s (22 atoms, 48 k-points) on 16 vCPUs (Intel Xeon), summing to 2.2 min.", "r²SCAN+U+rVV10 relaxation, 7 runs (spin-polarised): from 8 s (11 atoms, 24 k-points, 2 steps) to 39 s (11 atoms, 30 k-points, 11 steps) on 16 vCPUs (Intel Xeon), summing to 2.5 min.", "r²SCAN+U+rVV10 single point with band energies, 3 runs (22 atoms, 72 k-points, spin-polarised): from 45 s (bands at 15 k-points) to 78 s (bands at 48 k-points) on 16 vCPUs (Intel Xeon), summing to 3.1 min.", "Together these used 2.2 vCPU-hours."]}}